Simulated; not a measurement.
{"formula": "SnTaNbO6", "space_group": "Cm", "property": "large polarons", "method": {"name": "r²SCAN, by Fröhlich's model and Feynman's solution of it, from the band masses, the Born charges and the vibrations at Γ", "program": "dft", "known_error": "In our tests on six simple semiconductors and halides, the electrons' coupling lay within 20% of the value that follows from measurements in five (listed by Devreese, arXiv:cond-mat/0004497) and was half of it in CuCl (whose measured phonon we took from memory), and holes, edges of d or f bands and compounds of Pb, Bi or Po weren't tested."}, "notes": ["The values leave out spin–orbit coupling.", "The remaining notes are on the crystal's structure and ground state.", "The gap in r²SCAN is typically 20 to 30% too narrow, by our tests."], "caution": "Some of these results are doubtful; see the notes after them.", "values": {"electron_frohlich_coupling": null, "electron_polaron_binding_meV": null, "electron_polaron_mass_m_e": null, "hole_frohlich_coupling": null, "hole_polaron_binding_meV": null, "hole_polaron_mass_m_e": null, "mean_longitudinal_polar_phonon_meV": null}, "structure": {"cell": {"a": 9.937, "b": 3.839, "c": 7.643, "beta": 113.42}, "sites": [["Sn", "2a", 0, 0, 0], ["Ta", "2a", 0.1856, 0, 0.6486], ["Nb", "2a", 0.8271, 0, 0.4028], ["O", "2a", 0.0358, 0, 0.7371], ["O", "2a", 0.3076, 0, 0.4664], ["O", "2a", 0.3534, 0, 0.8748], ["O", "2a", 0.7009, 0, 0.1607], ["O", "2a", 0.7088, 0, 0.5972], ["O", "2a", 1.0049, 0, 0.3827]], "relaxed_in": "r²SCAN", "starting_structure": "a calculated one, made by putting other elements into a structure from the Materials Project or the Crystallography Open Database and relaxing it with the learned potential PET-OMat"}, "ground_state": {"method": "r²SCAN", "program": "dft", "energy_above_hull_meV_per_atom": 86, "magnetic_order": "none"}, "notes_on_the_results": {"notes": ["A vibration at Γ is imaginary, at 68i cm⁻¹, so the crystal would distort. That vibration's kinetic energy is 68% Sn and 20% O. The model can't be solved with that vibration. ε∞, which doesn't depend on the vibrations, is 4.79."]}, "run_times": {"this_property": ["r²SCAN DFPT Γ-point phonons, permittivity and Born charges with their ground state (9 atoms, 120 k-points, further k-points of its own for the field's response): 31 s on 16 vCPUs (Intel Xeon).", "r²SCAN single point with band energies, 2 runs (9 atoms, 72 k-points): 10 s (bands at 1 k-point) and 27 s (bands at 105 k-points) on 4 vCPUs (Intel Xeon).", "r²SCAN single point with band energies (9 atoms, 72 k-points, bands at 197 k-points): 7 s on 16 vCPUs (Intel Xeon).", "Together these used 13 vCPU-minutes."]}}